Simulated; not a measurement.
{"formula": "Ba3NiZn2", "space_group": "Pnma", "property": "plasma frequency and Fermi velocity", "method": {"name": "r²SCAN", "program": "The DFT code and BoltzTraP2 26.3.1", "known_error": "In our tests on 28 metals, its plasma frequencies missed the measured ones by 13% in the median and were mostly too high, most of all in the magnets Fe and FeSn, at 1.7 and 2.6 times the measured."}, "notes": ["BoltzTraP2 interpolated the bands from 2205 irreducible k-points. The sums over the Fermi surface are at 300 K, without spin–orbit coupling. The plasma frequency is Drude's, unscreened. All electrons are taken to have one mean free path λ, which isn't calculated. Correlations that make electrons heavier are left out."], "values": {"plasma_frequency_eV": 1.68, "rms_fermi_velocity_1e5_m_per_s": 2.11, "resistivity_times_mean_free_path_1e-16_ohm_m2": 39.8, "lowest_plasma_frequency_eV": 1.31, "highest_plasma_frequency_eV": 1.94, "resistivity_times_mean_free_path_along_best_axis_1e-16_ohm_m2": 31.7, "resistivity_times_mean_free_path_along_worst_axis_1e-16_ohm_m2": 59.0}, "structure": {"cell": {"a": 14.172, "b": 4.433, "c": 13.469}, "sites": [["Ba", "4c", 0.0849, 0.25, 0.1343], ["Ba", "4c", 0.2049, 0.25, 0.8251], ["Ba", "4c", 0.4041, 0.25, 0.076], ["Ni", "4c", 0.133, 0.25, 0.3815], ["Zn", "4c", 0.2603, 0.25, 0.507], ["Zn", "4c", 0.4327, 0.25, 0.8296]], "relaxed_in": "r²SCAN", "starting_structure": "a calculated one from the Alexandria database"}, "ground_state": {"method": "r²SCAN", "program": "dft", "energy_above_hull_meV_per_atom": 67, "magnetic_order": "none"}, "notes_on_the_results": {"notes": ["The plasma frequency is 1.94 eV along b, 1.74 along c and 1.31 along a, with a root mean square of 1.68. On their own k-mesh, these sums have 0.86 states per eV and atom at the Fermi level.", "The resistivity times λ is 31.7 × 10⁻¹⁶ Ω m² along b, 37.3 along c and 59.0 along a, with a harmonic mean of 39.8."]}, "run_times": {"this_property": ["r²SCAN single point with band energies, 13 runs (24 atoms, 81 k-points): from 34 s (bands at 28 k-points) to 6.4 min (bands at 825 k-points) on 16 vCPUs (Intel Xeon), summing to 49 min.", "BoltzTraP2, band interpolation and Boltzmann transport, 6 runs (24 atoms): from 2 s (18 bands, 60 irreducible k-points) to 50 s (18 bands, 2,205 irreducible k-points) on 4 vCPUs (AMD EPYC), summing to 69 s.", "Together these used 13 vCPU-hours."]}}